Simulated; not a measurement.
{"formula": "SbAsP2", "space_group": "Cm", "property": "one free layer's structure and bands, and the energy to peel it off the crystal", "method": {"name": "r²SCAN+rVV10, with HSE06 for the gap that is marked so", "program": "dft", "known_error": "In our tests its exfoliation energies lay within the wide scatter of measurements for three crystals and 35% under the one measurement for a fourth, the gaps of 11 monolayers were on average a fifth narrower than tunnelling spectra give on a substrate (which itself narrows them), and the ionisation energies of three dichalcogenides were within 0.15 eV of the usual values on a substrate, so that with the narrow gaps their affinities came out 0.4 to 0.6 eV too large, while wide-gap BN's ionisation energy was 1.5 eV too small. Those tests were all without HSE06."}, "notes": ["A layer's two faces differ, and the crystal's layers all point one way, so the free layer's energy includes that of the field across it, which the crystal lacks.", "X lies along the layer's a, and Y along its b.", "The layer is polar, so its ionisation energies and affinities are for its lower face and then its upper one, by the heights in its structure.", "The layer's other figures leave out spin–orbit coupling.", "The layer was relaxed with about 14 Å of vacuum between its images, keeping its symmetry, and wasn't tested for distortions or unstable vibrations. Its cell is converged to about 0.3% by its stress, with any steps made between relaxations in fixed cells.", "The space group and the ground state are the bulk crystal's, as are the sizes of the errors in the later notes, though their warnings about the method hold for the layer too."], "caution": "Some of these results are doubtful; see the notes after them.", "structure": {"free_layer": {"layer_group_in_its_standard_setting": "pm11", "cell": {"a": 3.623, "b": 4.672, "gamma": 90.0}, "columns": ["element", "x", "y", "height_Å"], "atoms": [["Sb", 0.0, 0.186, -1.278], ["As", 0.0, 0.3721, 1.278], ["P", 0.5, 0.8136, -0.949], ["P", 0.5, 0.7054, 1.189]], "relaxed_in": "r²SCAN+rVV10"}, "bulk_crystal": {"cell": {"a": 11.224, "b": 3.666, "c": 4.533, "beta": 91.51}, "sites": [["Sb", "2a", 0, 0, 0], ["As", "2a", 0.2317, 0, 0.1912], ["P", "2a", 0.5307, 0, 0.6198], ["P", "2a", 0.7229, 0, 0.5332]], "relaxed_in": "r²SCAN+rVV10", "starting_structure": "a calculated one from the Alexandria database"}}, "values": {"exfoliation_energy_meV_per_Å2": 28.2, "exfoliation_energy_meV_per_atom": 117, "layer_band_gap_eV": 0.89, "layer_gap_is_direct": false, "layer_least_direct_gap_eV": 1.14, "layer_valence_top_at": "a point 0.7 of the way from Γ to Y", "layer_conduction_bottom_at": "Γ", "layer_band_gap_hse06_eV": 1.28, "layer_band_gap_with_spin_orbit_eV": 0.88, "layer_ionisation_energy_eV": [4.62, 5.03], "layer_electron_affinity_eV": [3.72, 4.13], "layer_step_in_vacuum_level_eV": 0.41, "layer_magnetic_order": "none", "layer_thickness_between_outermost_nuclei_Å": 2.56, "layer_strain_when_freed_percent": {"least": -1.2, "greatest": 3.1}, "layer_spacing_in_the_crystal_Å": 5.61, "shortest_contact_between_layers_Å": 3.65}, "ground_state": {"method": "r²SCAN+rVV10", "program": "dft", "energy_above_hull_meV_per_atom": 69, "magnetic_order": "none"}, "notes_on_the_results": {"notes": ["Where the edges lie is less sure than the gap, since other valleys may come close.", "In HSE06, by the DFT code, at the same positions and without spin–orbit coupling or a dipole correction, the layer's gap is 1.28 eV, indirect by 0.29 eV. The crystal's gap in HSE06 is 0.41 eV.", "In the DFT code's r²SCAN+rVV10, with no dipole correction, the layer's gap is 0.88 eV with spin–orbit coupling and 0.90 eV without.", "The shortest contact between the crystal's layers is Sb–As, which may be partly a chemical bond, unlike those in the van der Waals crystals of our tests.", "The remaining notes are on the crystal's structure and ground state.", "In r²SCAN+rVV10, a gap as narrow as this crystal's is often half the real one, or less."]}, "run_times": {"this_property": ["r²SCAN+rVV10 single point, 9 runs (4 atoms): from 7 s (35 k-points, cell with vacuum) to 25 s (441 k-points) on 4 vCPUs (AMD EPYC), summing to 2.2 min.", "r²SCAN+rVV10 relaxation in a fixed cell, 5 runs (4 atoms, 63 k-points, cell with vacuum): from 13 s (5 steps) to 16 s (6 steps) on 4 vCPUs (AMD EPYC), summing to 72 s.", "r²SCAN+rVV10 single point with band energies, 4 runs (4 atoms, 35 k-points, cell with vacuum): from 8 s (bands at 16 k-points) to 18 s (bands at 119 k-points) on 4 vCPUs (AMD EPYC), summing to 51 s.", "HSE06 single point with band energies, 2 runs (4 atoms): 16 s (60 k-points, bands at 6 k-points) and 16 s (162 k-points, bands at 11 k-points) on 16 vCPUs (AMD EPYC).", "HSE06 single point with band energies, 3 runs (4 atoms, 162 k-points): from 18 s (bands at 5 k-points) to 21 s (bands at 6 k-points) on 16 vCPUs (AMD EPYC), summing to 59 s.", "r²SCAN+rVV10+SOC single point with band energies (4 atoms, 40 k-points, bands at 15 k-points, cell with vacuum): 9 s on 16 vCPUs (AMD EPYC).", "Together these used 44 vCPU-minutes."]}}